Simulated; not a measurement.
{"material": "amorphous Ta₅₇Zr₄₃ oxide", "family": "amorphous high-κ oxides", "design": {"base": "Zr", "second": "Ta", "second_percent": 57, "third": null, "third_percent": 0, "fourth": null, "fourth_percent": 0, "nitrogen": 0}, "nominal_atomic_percent": {"O": 69.56, "Ta": 17.35, "Zr": 13.09}, "method": "One cell of this glass, which learned potentials quenched from the melt and DFT then relaxed. One cell's values scatter about the glass's. Springs kept the hot anions from pairing. So fast a quench leaves more disorder than a real glass has, and the composition may really crystallise or unmix. VASP then calculated the cells in r²SCAN+rVV10 at one k-point, without spin. A learned potential proposes how the ions follow a strain or a field, and directions in which it slides are pinned. That can leave one cell's modulus a fifth too high. The moduli are Voigt's averages, an upper bound. Neighbours are counted within 1.32 times the cation's usual distance to its three nearest anions, and their means are over the cations. The mean bond length averages each kind of bond's median. The formation energy is from the elements' crystals and molecules, with no correction. The electrons' responses are plain r²SCAN's. The spectrum is of independent electrons on a finer mesh, with the empty bands raised by HSE06's shift. Tauc's line is fitted where α is 30,000 to 200,000 per cm, and no gap is given where it ends well below the cells' lowest transitions. The index is at 633 nm, from ε∞ in a finite field, with that spectrum's dispersion.", "check_against_measurements": {"summary": "Against measurements on dense films and bulk glasses of oxides and oxynitrides, this method's mean error, and its root-mean-square error in a change, were: density 1% low and 5% (45 cases); Young's modulus 18% low and 21% (29 cases); index 1% high and 3% (34 cases); dielectric constant κ 3% low and 37% (76 cases); Tauc gap 13% low and 23% (31 cases, and 1 with no value). Over amorphous materials of all sorts, they were 1% high and 2% for 50 bond lengths, and 1% high and 13% for 53 coordination numbers. No formation energy or thermal conductivity was compared.", "properties": {"density": {"bar": "met", "least_change_taken_as_resolved": "12%"}, "Young's modulus": {"bar": "missed, with an error in a change of 21% (23% among films), against a bar of 11% and 64% for predicting no change", "least_change_taken_as_resolved": "26%"}, "refractive index": {"bar": "missed, with an error in a change of 4.1% among films, against a bar of 3.5% and 19% for predicting no change", "least_change_taken_as_resolved": "7%"}, "dielectric constant κ": {"bar": "missed, with an error in a change of 37% (45% among films), against a bar of 15% and 90% for predicting no change", "least_change_taken_as_resolved": "57%"}, "Tauc gap": {"bar": "missed, with an error in a change of 23%, against a bar of 9% and 39% for predicting no change", "least_change_taken_as_resolved": "26%"}, "mean bond length": {"bar": "missed, with an error in a change of 2.7% among films, against a bar of 2% and 22% for predicting no change", "least_change_taken_as_resolved": "4%"}, "mean coordination number": {"bar": "missed, with an error in a change of 13% (15% among films), against a bar of 10% and 69% for predicting no change", "least_change_taken_as_resolved": "17%"}}}, "known_limit": "In the comparison with measurements, five of nine films with much La or Zr had a calculated κ of 1.6 to 1.8 times the measured one, though two of LaLuO₃ had a third too little. So a rise in κ that comes from adding either may not be real.", "atoms_in_the_cell": {"O": 71, "Ta": 18, "Zr": 13}, "density_g_per_cm3": 7.246, "youngs_modulus_gpa": 117.09, "mean_coordination": 6.226, "mean_bond_length_angstrom": 2.055, "formation_energy_ev_per_atom": -3.275, "static_dielectric_constant": 22.728, "refractive_index": 2.193, "tauc_gap_ev": 4.576, "bulk_modulus_gpa": 96.626, "shear_modulus_gpa": 45.103, "electronic_dielectric_constant": 4.619, "hse06_gap_between_levels_at_gamma_ev": 4.804, "failures": [], "structure_from_the_learned_potential": {"cubic_cell_side_angstrom": 10.963, "positions_angstrom": {"O": [[5.785, 7.856, 1.233], [0.136, 9.535, 5.214], [5.408, 5.498, 2.147], [10.239, 9.485, 2.824], [4.2, 9.012, 2.596], [1.703, 4.776, 0.165], [1.748, 0.293, 9.493], [5.833, 8.798, 5.271], [4.133, 0.782, 0.98], [10.243, 5.948, 4.025], [0.722, 2.76, 5.527], [7.585, 10.207, 1.589], [5.023, 7.41, 8.737], [8.109, 7.291, 9.043], [6.807, 6.326, 5.53], [7.698, 5.556, 0.609], [3.789, 9.728, 10.546], [8.016, 7.702, 3.4], [3.139, 9.222, 7.665], [10.72, 6.316, 9.675], [8.773, 3.98, 5.65], [9.571, 1.051, 6.504], [10.172, 0.421, 0.896], [1.168, 7.428, 6.468], [5.173, 5.598, 10.249], [5.459, 10.945, 3.25], [10.7, 8.894, 8.155], [8.203, 9.886, 5.183], [10.796, 6.111, 1.515], [9.246, 3.855, 8.636], [1.395, 7.552, 3.01], [9.517, 1.517, 3.484], [3.242, 2.493, 3.719], [5.995, 10.039, 7.868], [4.583, 3.341, 0.92], [6.043, 1.706, 5.562], [3.09, 7.167, 0.886], [2.4, 4.023, 8.624], [1.488, 1.659, 1.351], [0.125, 8.578, 0.006], [7.71, 4.841, 3.239], [2.432, 6.54, 9.31], [3.416, 2.49, 6.666], [2.883, 2.274, 10.388], [0.537, 2.474, 8.318], [3.87, 0.397, 5.049], [6.326, 2.362, 2.732], [6.38, 3.974, 6.865], [6.177, 0.644, 10.674], [1.759, 0.574, 6.844], [5.225, 4.011, 4.536], [0.703, 3.733, 2.586], [10.54, 3.261, 10.785], [9.227, 7.318, 6.082], [1.819, 10.027, 1.709], [8.751, 7.822, 0.69], [10.954, 4.961, 7.203], [2.581, 9.216, 4.794], [8.928, 9.757, 10.043], [4.152, 6.987, 4.198], [1.545, 5.373, 4.942], [4.78, 3.521, 8.879], [2.874, 5.196, 2.715], [1.136, 0.473, 4.004], [6.718, 3.174, 10.542], [4.273, 1.106, 8.701], [8.593, 3.046, 1.257], [6.802, 1.621, 8.234], [8.815, 1.26, 9.68], [3.994, 5.588, 6.913], [6.312, 9.175, 10.224]], "Ta": [[7.698, 8.095, 5.142], [5.46, 2.421, 7.29], [7.077, 4.585, 5.106], [4.97, 2.164, 10.365], [0.944, 5.565, 3.062], [2.388, 1.927, 8.379], [4.424, 9.63, 4.389], [9.293, 9.752, 1.11], [8.669, 2.956, 10.2], [1.158, 9.379, 3.39], [2.414, 0.256, 0.299], [2.105, 1.594, 5.155], [3.894, 5.48, 8.812], [10.849, 6.274, 5.924], [4.33, 6.966, 2.236], [9.771, 8.038, 9.532], [5.092, 1.789, 3.961], [4.595, 9.216, 8.811]], "Zr": [[6.602, 7.034, 10.419], [9.748, 0.099, 4.806], [0.477, 4.382, 9.326], [7.331, 10.799, 9.219], [10.028, 2.927, 6.824], [1.325, 6.935, 0.071], [3.647, 5.279, 4.996], [2.544, 3.423, 1.362], [10.36, 2.181, 1.843], [6.597, 3.986, 1.547], [8.832, 6.319, 2.119], [5.549, 10.017, 1.109], [1.272, 9.419, 6.942]]}}, "structure_relaxed_by_dft": {"cubic_cell_side_angstrom": 10.853, "positions_angstrom": {"O": [[5.763, 7.694, 1.299], [0.005, 9.393, 5.122], [5.387, 5.339, 2.297], [10.063, 9.152, 2.692], [4.017, 8.79, 2.554], [1.715, 4.89, 0.749], [1.553, 0.238, 9.559], [5.696, 8.6, 5.551], [4.076, 0.524, 1.667], [10.219, 6.218, 3.851], [0.51, 2.579, 5.419], [7.505, 10.263, 1.413], [4.933, 7.293, 8.677], [7.963, 7.274, 8.854], [6.906, 6.209, 5.811], [7.628, 5.493, 0.639], [3.784, 9.774, 10.465], [7.732, 7.666, 3.525], [3.078, 9.188, 7.683], [10.585, 6.354, 9.638], [9.215, 4.58, 5.559], [9.415, 1.097, 6.579], [10.151, 0.463, 0.869], [1.083, 7.244, 6.558], [5.081, 5.525, 10.243], [5.693, 10.288, 3.371], [10.562, 8.923, 8.026], [8.101, 9.852, 5.275], [10.528, 6.075, 1.442], [9.16, 4.09, 8.591], [1.519, 7.432, 2.618], [9.299, 1.534, 3.466], [3.225, 2.383, 3.443], [5.894, 10.036, 7.803], [4.655, 3.227, 0.691], [5.585, 1.363, 5.311], [3.204, 7.125, 0.671], [2.559, 3.754, 8.908], [1.562, 1.753, 1.262], [0.007, 8.593, 0.019], [7.76, 4.774, 3.215], [2.173, 6.173, 9.326], [3.287, 2.94, 6.002], [3.259, 1.801, 10.256], [0.47, 2.516, 8.233], [3.577, 0.097, 4.663], [6.139, 2.391, 2.862], [7.37, 3.136, 6.355], [5.859, 0.754, 10.471], [1.839, 0.635, 6.76], [5.38, 4.102, 5.235], [0.632, 3.609, 2.791], [10.536, 3.363, 10.717], [9.199, 7.312, 6.105], [1.694, 9.909, 1.714], [8.494, 7.805, 0.606], [0.241, 4.824, 7.193], [2.375, 8.829, 4.822], [8.808, 9.758, 9.853], [4.123, 6.952, 4.218], [1.453, 5.34, 4.815], [5.027, 3.885, 8.255], [2.962, 5.098, 2.856], [1.011, 0.397, 3.898], [6.752, 3.339, 10.291], [4.097, 1.554, 8.006], [8.481, 2.945, 1.25], [6.428, 1.767, 8.208], [8.708, 1.419, 9.429], [3.68, 5.8, 6.893], [6.228, 9.099, 10.124]], "Ta": [[7.588, 8.062, 5.297], [5.403, 2.574, 6.681], [7.315, 4.603, 5.068], [5.109, 2.368, 9.707], [0.926, 5.457, 2.881], [2.161, 1.692, 8.456], [4.291, 9.107, 4.423], [9.233, 9.713, 0.998], [8.691, 3.081, 10.115], [1.036, 9.203, 3.386], [2.455, 0.209, 0.451], [2.04, 1.653, 5.049], [3.868, 5.451, 8.766], [10.668, 6.088, 5.826], [4.201, 6.786, 2.215], [9.63, 8.011, 9.35], [4.887, 1.183, 3.479], [4.587, 9.115, 8.756]], "Zr": [[6.599, 6.949, 10.35], [9.627, 0.218, 4.874], [0.609, 4.501, 9.202], [7.205, 10.847, 9.133], [9.729, 3.032, 6.851], [1.259, 6.964, 0.248], [3.528, 5.092, 5.105], [2.798, 3.345, 1.525], [10.278, 2.188, 1.887], [6.531, 3.892, 1.511], [8.678, 6.44, 2.164], [5.506, 9.793, 1.174], [1.256, 9.18, 6.775]]}}, "run_times": ["melt and quench on the learned potential PET-MAD-S 1.6 (with VASP's single points, to correct its pressure), 4 runs (102 atoms): 4,902 to 5,172 s each on 4 vCPUs (AMD EPYC).", "r²SCAN+rVV10 relaxation in VASP, 6 runs (98 to 102 atoms): 544 to 2,901 s each on 16 vCPUs (AMD EPYC).", "r²SCAN response to a field in VASP, 4 runs (98 to 102 atoms): 1,003 to 2,882 s each on 16 vCPUs (AMD EPYC, Intel Xeon).", "r²SCAN+rVV10 force constants in VASP, 4 runs (98 to 102 atoms): 520 to 809 s each on 16 vCPUs (AMD EPYC).", "r²SCAN+rVV10 elastic constants in VASP, 5 runs (98 to 102 atoms): 790 to 1,305 s each on 16 vCPUs (AMD EPYC, Intel Xeon).", "HSE06 levels in VASP, 4 runs (98 to 102 atoms): 275 to 381 s each on 16 vCPUs (AMD EPYC, Intel Xeon).", "r²SCAN optical spectrum in VASP, 4 runs (98 to 102 atoms): 503 to 1,409 s each on 16 vCPUs (AMD EPYC, Intel Xeon).", "r²SCAN+rVV10 elastic constants in VASP, with no result: 1,421 s on 16 vCPUs (AMD EPYC).", "melt and quench on the learned potential PET-MAD-S 1.6, 2 runs (98 to 102 atoms): 7,290 to 7,698 s each on 4 vCPUs (AMD EPYC)."]}